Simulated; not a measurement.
{"formula": "Ba2CaTeO6", "space_group": "Fm-3m", "property": "lattice thermal conductivity", "of": {"temperature_K": 600}, "method": {"name": "the phonons' Boltzmann equation with three-phonon, four-phonon and isotope scattering, and wave-like tunnelling between branches, on forces from r²SCAN", "program": "Our DFT code, phono3py 4.13 and FourPhonon 1.3, with our own scripts for the force constants", "known_error": "In our test of r²SCAN near 300 K on 7 crystals with such strongly damped phonons, it was typically a factor of 1.4 from the measured value, and mostly too low."}, "notes": ["The crystal is taken as perfectly ordered, and any mixing of its elements on one kind of site, as in a solid solution, would usually lower the conductivity, and greatly if their masses differ widely.", "The conductivity is a mean over directions, for the perfect lattice as it is at 0 K, whether or not that survives to this temperature.", "The force constants were fitted to the forces in 52 randomly displaced supercells, with Born charges found by perturbation theory in our DFT code with r²SCAN.", "The strongest bonds set the cubic forces' share, which says little of a loosely held atom.", "The carriers' medians are weighted by the heat that each mode carries, and that of the free path needn't be the product of the other two. These medians follow whichever modes still carry the heat, so more scattering can raise them.", "Branches are counted from the lowest at each wavevector.", "The phonons' mesh has 729 wavevectors, and a listed mode's share of the heat is that of all its equivalent wavevectors together. The modes nearest Γ also stand for the longer waves that the mesh misses, so their shares, and those of the lowest frequencies, depend on the mesh. The four-phonon rates are sampled at random, so the lifetime and share of a mode that is scattered mostly that way can be far off.", "Tunnelling between branches is in the conductivity, and is left out of the shares of the heat and of the medians.", "Wavevectors q are in the reciprocal axes of the conventional cell.", "The values leave out spin–orbit coupling.", "The remaining notes are on the crystal's structure and ground state.", "The gap in r²SCAN is typically 20 to 30% too narrow, by our tests."], "caution": "Some of these results are doubtful; see the notes after them.", "values": {"conductivity_W_per_m_K": 1.6, "isotopically_pure_conductivity_W_per_m_K": 1.6, "conductivity_in_100_nm_grains_W_per_m_K": 1.5, "frequency_below_which_heat_is_carried_in_100_nm_grains_cm-1": {"50%": 79, "90%": 291}, "percent_of_heat_by_the_lowest_three_branches_in_100_nm_grains": 33, "lattice_thermal_diffusivity_mm2_per_s": 0.63, "isochoric_heat_capacity_MJ_per_m3_K": 2.61, "heat_carriers": {"median_free_path_nm": 4.0, "median_speed_km_per_s": 3.0, "median_lifetime_ps": 1.8, "percent_of_heat_capacity_that_carries_half_the_heat": 1.6}, "frequency_below_which_heat_is_carried_cm-1": {"50%": 75, "90%": 281}, "percent_of_heat_by_frequency_cm-1": {"0 to 50": 26, "50 to 100": 39, "100 to 150": 20, "150 to 200": 2, "200 to 250": 0, "250 to 300": 5, "300 to 350": 0, "350 to 400": 1, "400 to 450": 5, "over 450": 2}, "percent_of_heat_by_branch": {"1": 14, "2": 17, "3": 2, "4": 27, "5": 4, "6": 4, "7 to 30": 33}, "modes_that_carry_the_most_heat": [{"branch": 4, "at": "q = (2/9, 0, 0)", "equivalent_wavevectors": 6, "frequency_cm-1": 52, "speed_km_per_s": 5.4, "lifetime_ps": 9.7, "percent_of_heat": 8.4}, {"branch": 4, "at": "q = (1/9, 1/9, 1/9)", "equivalent_wavevectors": 8, "frequency_cm-1": 43, "speed_km_per_s": 5.5, "lifetime_ps": 6.0, "percent_of_heat": 7.5}, {"branch": 4, "at": "q = (1/3, 1/9, 1/9)", "equivalent_wavevectors": 24, "frequency_cm-1": 79, "speed_km_per_s": 4.2, "lifetime_ps": 2.7, "percent_of_heat": 4.3}, {"branch": 4, "at": "q = (2/9, 2/9, 0)", "equivalent_wavevectors": 12, "frequency_cm-1": 68, "speed_km_per_s": 4.6, "lifetime_ps": 3.9, "percent_of_heat": 4.2}, {"branch": 2, "at": "q = (1/9, 1/9, 1/9)", "equivalent_wavevectors": 8, "frequency_cm-1": 27, "speed_km_per_s": 3.3, "lifetime_ps": 7.2, "percent_of_heat": 3.4}, {"branch": 1, "at": "q = (1/9, 1/9, 1/9)", "equivalent_wavevectors": 8, "frequency_cm-1": 27, "speed_km_per_s": 3.3, "lifetime_ps": 7.2, "percent_of_heat": 3.4}, {"branch": 2, "at": "q = (2/9, 2/9, 0)", "equivalent_wavevectors": 12, "frequency_cm-1": 43, "speed_km_per_s": 3.0, "lifetime_ps": 5.6, "percent_of_heat": 2.5}, {"branch": 2, "at": "q = (1/3, 1/9, 1/9)", "equivalent_wavevectors": 24, "frequency_cm-1": 47, "speed_km_per_s": 2.8, "lifetime_ps": 2.9, "percent_of_heat": 2.1}], "heat_capacity_weighted_anharmonic_linewidth_percent_of_frequency": 6.8, "that_linewidth_without_four_phonon_scattering_percent": 2.8, "cubic_forces_at_classical_thermal_displacements_percent_of_harmonic": 20, "four_phonon_percent_of_heat_carrying_phonons_scattering": 37, "tunnelling_percent_of_conductivity": 20}, "structure": {"cell": {"a": 8.41}, "sites": [["Ba", "8c", 0.25, 0.25, 0.25], ["Ca", "4a", 0, 0, 0], ["Te", "4b", 0.5, 0.5, 0.5], ["O", "24e", 0.2705, 0, 0]], "relaxed_in": "r²SCAN", "starting_structure": "a calculated one from the Open Quantum Materials Database"}, "ground_state": {"method": "r²SCAN", "program": "our DFT code", "energy_above_hull_meV_per_atom": 0, "magnetic_order": "none"}, "repeats": [{"of": "the phonons' Boltzmann equation", "report": ["Lattice thermal conductivity at 600 K: 1.56 W/(m K), as a mean over directions. phono3py solved the phonons' Boltzmann equation with three-phonon and isotope scattering, and FourPhonon's rates of four-phonon scattering. The force constants were fitted to the forces of VASP's r²SCAN in 52 randomly displaced supercells, with Born charges found by perturbation theory in our DFT code with r²SCAN. VASP repeated the displaced supercells, on our DFT code's structure, and its restoring forces differ by 1.1%. The whole fit was made again, to its forces alone.", "The heat capacity is 2.61 MJ/(m³ K). In displacements as large as classical thermal motion's, the cubic forces are 20% of the harmonic ones. The strongest bonds set that figure, which says little of a loosely held atom. Over all the modes, most of which carry little heat, the phonons' widths are on average 5.9% of their frequencies, and would be 2.5% without four-phonon scattering. Four-phonon collisions make 43% of the scattering of those that carry the heat.", "Half of the heat is carried by phonons below 79 cm⁻¹, and nine tenths below 290, in a spectrum that reaches 743 and whose widest gap runs from 469 to 593. Half is carried by free paths of over 3.7 nm, in modes that hold 2.5% of the heat capacity. Half is carried by phonons that are faster than 2.7 km/s, and half by those that live longer than 1.5 ps. These medians follow whichever modes still carry the heat, so more scattering can raise them.", "It would be 144% higher without four-phonon scattering, 1% higher with one isotope of each element, and 2% lower by relaxation times, which treat every collision as resisting the flow. The rise without four-phonon scattering is more than those collisions' share suggests, partly since it rests on modes with little other scattering, which are sampled coarsely. Tunnelling between modes gives 19% of it, or 0.30 W/(m K), which is left out of the shares of the heat above. Our own correction for the longest sound waves, which phono3py's mesh samples poorly, gives 8% of it. In grains of 100 nm, whose walls scatter every phonon, it is 1.46 W/(m K), or 94% as much. That includes 0.30 W/(m K) of tunnelling, which was calculated again with the walls' scattering added to the modes' widths. Tunnelling isn't calculated again for the mean values without four-phonon scattering and with one isotope of each element, but is held at 0.30 W/(m K).", "At 600 K its phonons are strongly damped. Heat then also shifts their frequencies, which is left out, and can change the value by a third or more.", "Any Born charges are our DFT code's, and the same programs solved the Boltzmann equation for both."], "run_times": {"this_calculation": ["phono3py and FourPhonon, phonon Boltzmann transport with three-phonon scattering and randomly sampled four-phonon processes, after a fit of force constants to given forces (10 atoms, 729 three-phonon q-points): 54 s on 16 vCPUs (AMD EPYC)."]}}], "notes_on_the_results": {"notes": ["The conductivity would be 102% higher without four-phonon scattering, and 3% lower in the relaxation-time approximation. The rise without four-phonon scattering is more than those collisions' share suggests, partly since it rests on modes with little other scattering, which are sampled coarsely.", "Our own correction for the longest sound waves, which phono3py's mesh samples poorly, gives 10% of the conductivity.", "The grains' walls are taken to scatter every phonon. The conductivity in grains includes 0.32 W/(m K) of tunnelling, which was calculated again with the walls' scattering added to the modes' widths.", "Tunnelling isn't calculated again for the mean values without four-phonon scattering and with one isotope of each element, but is held at 0.32 W/(m K).", "By the fitted force constants, the lowest optical mode at Γ is 30 cm⁻¹, with 100% of its kinetic energy on O; and the lowest mode of the waves that double the cell, at X, is 78 cm⁻¹, moving the atoms mostly along the wavevector, with 100% of its kinetic energy on Ba. Under 40 cm⁻¹ the fit can be off by tens of cm⁻¹, and can hide a weak instability. A mode can be low because its atoms are heavy, so these shares needn't show which atom is held most loosely.", "At 600 K its phonons are strongly damped. Heat then also shifts their frequencies, which is left out, and can change the value by a third or more.", "A separate calculation of its harmonic spectrum, by frozen waves, found no imaginary mode at its own wavevectors.", "The remaining notes are on the crystal's structure and ground state.", "The crystal's relaxation began in space group C2/m with 10 atoms in the primitive cell, and ended within 0.03 Å of the higher symmetry of space group Fm-3m."]}, "run_times": {"this_property": ["Our DFT code, r²SCAN single point, 46 runs: from 11 s (30 atoms, 2×2×2 k-mesh) to 29 s (40 atoms, 2×2×2 k-mesh) on 4 vCPUs (AMD EPYC), summing to 14 min.", "Our DFT code, r²SCAN single point, 10 runs (50 atoms): from 9 s to 14 s (both of those: 2×2×2 k-mesh) on 16 vCPUs (AMD EPYC), summing to 1.7 min.", "Our DFT code, r²SCAN DFPT permittivity and Born charges with their ground state (10 atoms, 4×4×4 k-mesh, further k-points of its own for the field's response): 10 s on 16 vCPUs (AMD EPYC).", "phono3py and FourPhonon, phonon Boltzmann transport with three-phonon scattering and randomly sampled four-phonon processes, after a fit of force constants to given forces (10 atoms, 729 three-phonon q-points): 58 s on 16 vCPUs (AMD EPYC)."]}}